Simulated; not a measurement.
{"formula": "Li2NiCl4", "space_group": "Cmmm", "property": "refractive index and optical absorption", "method": {"name": "r²SCAN+U by independent particles, moved to HSE06's gap, without excitons, local fields, phonons or spin–orbit coupling", "program": "dft", "known_error": "We have no test on magnets, and in our tests on 54 other crystals with direct gaps over 1.2 eV, it missed the refractive index measured below the gap by 3% on average."}, "notes": ["In a magnet one shift for all transitions is crude, and those within an ion's own shell, which colour many such crystals, are missing.", "The onsets share the error of HSE06's gap. In our tests on 44 magnetic insulators of 3d metals, HSE06 missed the measured gap, mostly an edge of absorption, by 0.7 eV on average, and was usually too wide.", "The remaining notes are on the crystal's structure and ground state.", "In our tests on five chlorides and bromides, the gap in r²SCAN with a U was up to 1.5 eV too narrow.", "r²SCAN+U can choose the wrong magnetic order, or give one to a crystal that really has none."], "structure": {"cell": {"a": 7.243, "b": 10.202, "c": 3.545}, "sites": [["Li", "4e", 0.25, 0.25, 0], ["Ni", "2c", 0.5, 0, 0.5], ["Cl", "4g", 0.2709, 0, 0], ["Cl", "4j", 0, 0.263, 0.5]], "relaxed_in": "r²SCAN+U (U = 2.4 eV on Ni)", "starting_structure": "a calculated one, made by putting other elements into a structure from the Materials Project or the Crystallography Open Database and relaxing it with the learned potential PET-OMat"}, "values": {"refractive_index_at_long_wavelengths": 1.77, "electronic_permittivity": 3.15, "refractive_index_at_589_nm": 1.8, "refractive_index_at_589_nm_by_polarisation": {"along a": 1.79, "along b": 1.8, "along c": 1.82}, "birefringence_at_long_wavelengths": 0.03, "birefringence_at_589_nm": 0.034, "abbe_number": 39, "onset_of_direct_absorption_at_1_per_μm_eV": 4.6, "onset_above_band_gap_eV": 0.17, "onset_of_direct_absorption_at_10_per_μm_eV": 5.09, "direct_absorption_at_589_nm_per_μm": 0, "efficiency_of_an_ideal_solar_cell_0.5_μm_thick_by_direct_absorption_percent": 0.0}, "ground_state": {"method": "r²SCAN+U", "program": "dft", "energy_above_hull_meV_per_atom": 0, "magnetic_order": "antiferromagnetic"}, "notes_on_the_results": {"notes": ["Every transition is moved up by 1.06 eV, which makes the least direct gap 4.54 eV, as in HSE06. The band gap in HSE06 is 4.43 eV, and without phonons nothing is absorbed between the two.", "The transition across r²SCAN+U's least direct gap is forbidden or nearly so: its Kane energy 2|p|²/m is under 0.01 eV. No transition at that point up to 3.0 eV higher has a mean Kane energy of 1 eV.", "The polarisations' onsets lie close together: their spread, from where one reaches 1 per μm to where all do, is 0.07 eV.", "Up to 12 eV, the mean ε₂, smoothed by 0.1 eV, has 5 peaks, of which the lowest in energy and the most prominent are 1.7 at 5.2 eV, 1.2 at 6.3 eV, 5.2 at 9.9 eV and 5.7 at 11.2 eV."]}, "run_times": {"this_property": ["HSE06 single point with band energies (14 atoms, 30 k-points, bands at 10 k-points, spin-polarised): 18 s on 16 vCPUs (AMD EPYC).", "r²SCAN+U single point with independent-particle optics (14 atoms, 144 k-points, 114 bands, k·p interpolation between the k-points, spin-polarised): 64 s on 16 vCPUs (Intel Xeon).", "r²SCAN+U single point with independent-particle optics (14 atoms, 144 k-points, 1 k-point for the optics, 35 empty bands, spin-polarised): 21 s on 16 vCPUs (AMD EPYC).", "Together these used 27 vCPU-minutes."]}}